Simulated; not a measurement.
{"formula": "Mo2Br8Cl", "space_group": "C2/m", "property": "effective masses", "method": {"name": "r²SCAN+U+rVV10 without spin–orbit coupling or phonons, as the bare bands' conductivity masses, averaged over each edge's carriers at 300 K", "program": "The DFT code and BoltzTraP2 26.3.1"}, "notes": ["A carrier's mass is the harmonic mean over directions.", "The distance to the next band is the least at one k-point, among the states within 0.1 eV of the edge.", "The moments are held in their order, which a real crystal may have lost at 300 K. Another order, even of nearly the same energy, can halve or double a heavy mass.", "Values are capped at 50 mₑ. A heavier mass is only rough, and the interpolation's noise can make it far too light.", "These masses can depend strongly on the U, and with the same U two codes differed by a quarter in one of our tests. Real carriers in such a crystal may hop as small polarons, which are left out.", "The remaining notes are on the crystal's structure and ground state.", "r²SCAN+U+rVV10 can choose the wrong magnetic order, or give one to a crystal that really has none."], "caution": "Some of these results are doubtful; see the notes after them.", "structure": {"cell": {"a": 8.14, "b": 11.297, "c": 8.057, "beta": 90}, "sites": [["Mo", "4i", 0.1093, 0, 0.2885], ["Br", "4i", 0.2068, 0, 0.5888], ["Br", "4i", 0.3907, 0, 0.1929], ["Br", "8j", 0.0627, 0.2149, 0.2918], ["Cl", "2a", 0, 0, 0]], "relaxed_in": "r²SCAN+U+rVV10 (U = 2.7 eV on Mo)", "starting_structure": "a calculated one from the Alexandria database"}, "values": {"electron_mass_mₑ": 13, "electron_masses_by_direction_mₑ": {"along b": 5.1, "along a": 28, "along c": "over 50"}, "electron_density_of_states_mass_mₑ": 6.6, "effective_density_of_conduction_states_at_300_K_per_cm3": 4.2e+20, "distance_to_the_next_conduction_band_of_its_spin_eV": 0.58, "hole_mass_mₑ": 2.1, "hole_masses_by_direction_mₑ": {"along b": 1.1, "along a": 1.8, "along c": "over 50"}, "hole_density_of_states_mass_mₑ": 2.2, "effective_density_of_valence_states_at_300_K_per_cm3": 8e+19, "distance_to_the_next_valence_band_of_its_spin_eV": 0.26}, "ground_state": {"method": "r²SCAN+U+rVV10", "program": "dft", "energy_above_hull_meV_per_atom": 175, "magnetic_order": "antiferromagnetic"}, "notes_on_the_results": {"notes": ["Electrons: 5.10 mₑ along b, 28.4 along a and 1000 along c, with a harmonic mean of 12.9. Their density-of-states mass, with all bands and valleys, is 6.59 mₑ. At the edge's own wavevector, the next band of its spin lies 0.72 eV higher. Among the states within 0.1 eV of the edge, that vertical distance falls to about 0.58 eV.", "Holes: 1.12 mₑ along b, 1.84 along a and 140 along c, with a harmonic mean of 2.08. Their density-of-states mass, with all bands and valleys, is 2.17 mₑ. At the edge's own wavevector, the next band of its spin lies 0.41 eV lower. Among the states within 0.1 eV of the edge, that vertical distance falls to about 0.26 eV.", "The gap of these bands, 0.15 eV, is well under HSE06's, 0.39, so their edges may be other states than the real ones, or have other shapes.", "The magnetic cell is twice as large as the crystal's primitive cell. That folds the bands, so the next band can be the same one, brought from another wavevector.", "The remaining notes are on the crystal's structure and ground state.", "A U works against bonds between atoms of Mo or W, and favours moments in their place. In this crystal, atoms of Mo or W have moments, and their polyhedra share edges or faces. Not all such neighbours really bond. But if these do, their moments, their couplings and the gap may be false, and a form with shorter bonds may be more stable.", "The gap in r²SCAN+U+rVV10 may be too narrow, but a U on Mo or W can also open a gap in a crystal that is really a metal."], "on_the_method": {"known_error": "We have no test on magnets or on bands as narrow as its electrons', whose masses depend strongly on the functional and the U, and whose real carriers often hop as small polarons."}}, "run_times": {"this_property": ["r²SCAN+U+rVV10 single point with band energies, 5 runs (22 atoms, 147 k-points, spin-polarised): from 43 s (bands at 25 k-points) to 3.5 min (bands at 320 k-points) on 16 vCPUs (Intel Xeon), summing to 9.8 min.", "BoltzTraP2, band interpolation and Boltzmann transport (22 atoms, 8 bands, 253 irreducible k-points): 4 s on 4 vCPUs (AMD EPYC).", "Together these used 2.6 vCPU-hours."]}}